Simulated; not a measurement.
{"formula": "KNaTe", "space_group": "Pnma", "property": "point defect", "of": {"defect": "Te vacancy"}, "method": {"name": "HSE06 supercell at one k-point, with the atoms held where r²SCAN+rVV10 left them after a search in PBEsol, and corrected for its size", "program": "VASP 6.6.1, with our DFT code for the band gap and the permittivities, and pydefect 0.10.1 for the correction", "known_error": "Seven anion vacancies' levels were 0.5 eV from measured ones on average."}, "notes": ["Charges from +2 to 0 were calculated, in a supercell of 48 atoms whose images lie 12.5 Å apart. There, at one k-point, VASP relaxed six defect structures with PBEsol, and then, with r²SCAN+rVV10, the best at each charge that the defect held. A relaxation stops, often at its first step in the second functional, once it is predicted to gain under 4 meV more in the first or 8 meV in the second, and that gain is counted. One that runs out of steps may have up to 50 meV left. The size correction (after Kumagai and Oba) uses a static permittivity of 7.4 to 8.1 by axis.", "The remaining notes are on the crystal's structure and ground state.", "The gap in r²SCAN+rVV10 is typically 20 to 30% too narrow, by our tests.", "With spin–orbit coupling a gap in r²SCAN+rVV10 is usually too narrow, so it needn't be nearer the real one than the gap without."], "caution": "Some of these results are doubtful; see the notes after them.", "values": {"host_band_gap_eV": 2.89, "stable_charges": [2, 1, 0], "further_charges_may_be_stable": true, "transition_levels": [{"charges": "+2/+1", "above_valence_band_eV": 1.18, "below_conduction_band_eV": 1.71}, {"charges": "+1/0", "above_valence_band_eV": 2.07, "below_conduction_band_eV": 0.83}]}, "structure": {"cell": {"a": 8.491, "b": 5.106, "c": 9.186}, "sites": [["K", "4c", 0.0113, 0.25, 0.1892], ["Na", "4c", 0.1473, 0.25, 0.5747], ["Te", "4c", 0.2767, 0.25, 0.8952]], "relaxed_in": "r²SCAN+rVV10", "starting_structure": "a measured one from the Crystallography Open Database"}, "ground_state": {"method": "r²SCAN+rVV10", "program": "our DFT code", "energy_above_hull_meV_per_atom": 0, "magnetic_order": "none"}, "notes_on_the_results": {"notes": ["VASP then ran HSE06 on three of the defect's structures and on the perfect cell, with the atoms held. Those are the states that were stable in r²SCAN or might become so, and the hybrid hasn't tested any other charge. The valence-band top is the perfect cell's highest level, moved by r²SCAN's step from its k-point to the true top, and the gap of 2.9 eV is HSE06's by our DFT code. These values leave out spin–orbit coupling, which narrows the ground state's gap by 0.20 eV.", "As the Fermi level rises through the gap, the defect's charge goes from +2 to +1, then 0. (+2/+1) lies 1.18 eV above the valence-band top and 1.71 eV below the conduction-band bottom. (+1/0) lies 2.07 eV above the valence-band top and 0.83 eV below the conduction-band bottom. No negative state was found to be stable in the gap.", "Counting from the valence-band top, the study from r²SCAN+rVV10's energies, in the same gap, has (+2/+1) at 1.06 eV; (+1/0) at 2.10 eV.", "At a charge of +2, its 4 nearest Na (at first 3.11 to 3.16 Å away) move about 0.4 Å outwards, and its 5 nearest K (at first 3.52 to 3.65 Å away) move about 0.25 Å outwards. At a charge of +1, with one unpaired electron and 48% of the atoms' spin on five K and two Te, its 4 nearest Na (at first 3.11 to 3.16 Å away) move about 0.1 Å outwards, and its 5 nearest K (at first 3.52 to 3.65 Å away) move about 0.15 Å outwards. At a charge of 0, its 4 nearest Na (at first 3.11 to 3.16 Å away) move about 0.1 Å inwards, and its 5 nearest K (at first 3.52 to 3.65 Å away) move about 0.1 Å outwards.", "No run was made at a negative charge, since the search stops where PBEsol shows no level of the defect's own for more electrons, so such a state isn't ruled out.", "HSE06 often makes so wide a gap too narrow, by a few tenths of an eV or, in the widest, by over 2 eV, so levels may lie further from one edge or both than is given, and one just inside the true gap may be missed.", "The remaining notes are on the crystal's structure and ground state.", "An estimate puts this formula's other structure higher. It rests on a stored DFT result in our DFT code's r²SCAN, shifted by a fit to the scale of our DFT code's r²SCAN+rVV10. Only the shift depends on a structure that a learned potential relaxed."]}, "run_times": {"this_property": ["Our DFT code, r²SCAN single point, 2 runs (12 atoms): 6 s (24 k-points) and 15 s (90 k-points) on 4 vCPUs (Intel Xeon).", "Our DFT code, r²SCAN single point with band energies (12 atoms, 24 k-points, bands at 54 k-points): 7 s on 16 vCPUs (Intel Xeon).", "Our DFT code, r²SCAN single point with band energies, 2 runs (12 atoms, bands at 4 k-points): 9 s (24 k-points) and 12 s (54 k-points) on 4 vCPUs (Intel Xeon).", "Our DFT code, HSE06 single point (12 atoms, 45 k-points): 58 s on 16 vCPUs (Intel Xeon).", "Our DFT code, r²SCAN DFPT Γ-point phonons, permittivity and Born charges with their ground state (12 atoms, 54 k-points, 360-point k-mesh for the field's response in a reduced basis): 7.0 min on 16 vCPUs (Intel Xeon).", "pydefect, finite-size charge corrections, 8 runs: 2 to 3 s each on 4 vCPUs (AMD EPYC), summing to 17 s.", "Its runs, timed or not, include those on the perfect crystal, and the semilocal search for the defect's structures."]}}